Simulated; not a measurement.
{"material": "amorphous SiO₂/largely crystalline HfO₂ with an oxide layer of 50% Dy and 50% La", "family": "dipole layers between amorphous silica and largely crystalline hafnia", "design": {"dopant": "La", "codopant": "Dy", "share": 50}, "added_cations_1e14_per_cm2": {"Dy": 3.63, "La": 3.63}, "method": "Learned potentials made this structure. NEP89 quenched the two films, and PET-MAD relaxed them, and then, with every mass set to 25 u, melted the middle of the stack at 5000 K, held it at 3200 K for 4.5 ps, cooled it to 1400 K in 9 ps and then to 100 K, and relaxed it. r²SCAN in our DFT code at 500 eV (PAW, Γ point, dipole correction) then relaxed it for up to 12 steps, towards 0.12 eV/Å. Atoms tagged 0 stayed where the potentials put them, and those tagged 2 moved as one body. The undoped stacks' and crystalline oxides' values were calculated beforehand in our DFT code, with the same PAW files. A threshold shift is the vacuum step of a blank, which is the same stack with a layer of HfO₂, less this stack's. The learned potential is poor for open 4f shells, so it melted Y in place of Dy, and only the DFT relaxation tells the two apart. There Dy is trivalent, with its 4f electrons held in the core, so their levels are left out of the gap.", "check_against_measurements": "This method missed its check: for six elements, differences between mean shifts were 0.32 V off, where 0.25 was allowed and predicting no change gives 0.44. That supports a large change's direction, and not its size. The other quantities are unchecked. Measured with Dy alone, in other stacks: about −0.25 V from a 1 nm cap, of which an unknown share reached the interface (Van Elshocht et al., Journal of Vacuum Science and Technology B 27, 209, 2009).", "limits": "There is no silicon channel, gate metal or fixed charge, and the layer was put at the interface by hand. The potentials have no explicit long-range electrostatics. PET-MAD's energies favour large dipoles more than r²SCAN's do, so it probably exaggerates differences between layers. The slab's free faces can set its gap. The melt's height is fixed by an assumed volume for each oxide, which the added thickness mostly repeats.", "note": "This is one small glass. Its step scatters from glass to glass by 0.6 to 1.2 V, depending on the layer, so only the mean of many is a prediction. A state's shares are as our DFT code divides it among the atoms, and another division would give other shares.", "caution": "Some of these results are doubtful; see the notes after them.", "zero_of_the_shifts": "The blank only adds HfO₂ to HfO₂, which should shift nothing, yet its vacuum step lies 0.26 ± 0.05 V from that of the stack with no layer, for an unknown cause. So the zero of these shifts is unsure by about that much, and those from the blank were mostly more negative than the measured ones.", "threshold_shift_of_all_cells_V": {"mean": -0.479, "standard_error": 0.073, "cells": 128, "mean_from_the_stack_with_no_layer": -0.215}, "r2SCAN": {"vacuum_step_hafnia_less_silica_eV": 0.616, "slab_gap_eV": 4.238, "highest_filled_state_shares": {"Si": 0.0, "O": 0.95, "Hf": 0.05, "Dy": 0.0, "La": 0.0}, "lowest_empty_state_shares": {"Si": 0.06, "O": 0.47, "Hf": 0.07, "Dy": 0.03, "La": 0.36}, "threshold_shift_V": -1.013, "largest_force_left_eV_per_angstrom": 0.073, "dopants": {"Dy": {"effective_coordination_number": 5.61, "oxygen_bond_angstrom": 2.282, "share_of_its_oxygens_on_Si": 0.18, "share_of_its_oxygens_on_Hf": 0.82}, "La": {"effective_coordination_number": 5.29, "oxygen_bond_angstrom": 2.437, "share_of_its_oxygens_on_Si": 0.5, "share_of_its_oxygens_on_Hf": 0.65}}, "Si_O_Si_bridges": 43, "oxygens_on_one_Si": 10, "O_O_bonds": 0}, "structure_from_the_learned_potentials": {"cell_angstrom": [10.5, 10.5, 30.0], "elements": "Si O O Si Si Si Si O O Si Si O Si O O O O O O Si O O Si O O O O Si O Si O Si O O O O O O Si O O O Si O Si O Si Si O Si O Si Si O O Si O O O O O O O Si O Si O O O O O O O O O O Hf O O O O O O Hf Hf O Hf Hf Hf Hf O Hf O O Hf Hf Hf O O O O O O Hf Hf O O O O O O O Hf O O Hf O O O O O Hf O Hf O O O O O O O Hf O Hf O Hf Hf O O O Hf O Hf Hf Dy O O O O La La O O O Dy O O O La O Dy O La Dy", "tags": "11100111110010101000110110011010100010101011100001110010100110110111010111121121121111111211121121112122112111212211122121112212122112112111221111111111111111111111", "positions_angstrom": [[9.32, 0.296, 13.838], [4.73, 4.918, 10.134], [4.264, 7.379, 10.823], [3.596, 3.694, 6.46], [5.059, 10.08, 8.28], [7.682, 4.384, 12.165], [3.057, 5.928, 13.669], [10.404, 0.454, 15.064], [1.376, 2.935, 12.792], [3.61, 8.907, 13.727], [6.963, 6.134, 8.047], [6.933, 4.547, 8.338], [0.174, 0.787, 11.008], [4.485, 0.013, 5.07], [6.522, 3.853, 13.153], [4.47, 0.942, 7.584], [3.769, 2.805, 17.884], [0.477, 1.61, 7.727], [4.698, 9.013, 7.132], [1.615, 8.083, 6.919], [3.308, 2.791, 10.631], [10.286, 5.912, 9.152], [4.222, 6.594, 6.413], [0.504, 4.842, 11.304], [7.791, 3.671, 10.699], [10.227, 4.294, 7.069], [6.672, 10.283, 8.446], [4.948, 8.793, 11.048], [10.105, 2.312, 11.028], [5.058, 1.201, 6.067], [9.194, 4.02, 12.878], [3.952, 9.093, 5.668], [10.212, 0.062, 9.637], [4.401, 7.62, 5.132], [2.312, 8.982, 5.71], [0.42, 6.954, 6.846], [2.541, 8.087, 16.763], [8.428, 6.353, 7.345], [4.367, 3.433, 9.566], [5.656, 6.439, 7.155], [2.04, 9.155, 14.004], [4.059, 3.789, 8.008], [2.64, 2.072, 11.967], [1.782, 0.842, 11.266], [7.167, 3.241, 9.261], [4.502, 2.638, 5.616], [7.608, 0.792, 7.548], [0.862, 3.185, 7.544], [8.03, 2.126, 8.419], [7.593, 7.324, 10.964], [8.297, 1.528, 13.943], [1.014, 5.121, 9.812], [9.959, 5.845, 7.586], [2.048, 3.235, 6.444], [9.08, 7.812, 11.253], [10.395, 0.1, 7.981], [7.064, 6.958, 9.45], [1.39, 3.783, 8.971], [3.802, 5.15, 5.812], [4.57, 9.707, 9.76], [3.674, 1.791, 13.142], [8.996, 0.065, 7.118], [5.303, 2.551, 15.404], [3.661, 5.926, 10.764], [0.916, 9.347, 7.72], [0.017, 3.506, 12.044], [5.727, 2.557, 9.602], [6.513, 8.53, 11.39], [6.688, 1.162, 6.232], [2.302, 6.061, 9.907], [2.917, 7.122, 7.328], [7.432, 5.976, 11.93], [4.03, 2.585, 20.502], [1.426, 0.983, 20.56], [9.029, 7.537, 21.12], [6.792, 0.239, 24.93], [7.347, 5.944, 17.194], [8.934, 1.34, 17.531], [8.722, 6.015, 23.29], [9.666, 5.201, 20.106], [4.728, 8.17, 19.003], [9.986, 3.975, 22.549], [6.72, 5.76, 19.129], [8.14, 3.92, 19.617], [1.353, 9.669, 16.149], [7.388, 9.516, 18.606], [6.975, 1.037, 17.94], [5.276, 6.756, 20.419], [0.274, 2.371, 21.624], [5.32, 5.815, 23.8], [9.547, 2.473, 19.923], [5.705, 2.245, 21.817], [2.689, 0.571, 16.013], [3.633, 9.406, 23.758], [5.733, 9.936, 20.132], [10.362, 5.899, 21.934], [7.659, 7.593, 22.584], [4.845, 0.271, 18.306], [9.063, 4.401, 17.815], [6.532, 1.269, 19.95], [6.705, 4.816, 24.774], [8.919, 7.18, 17.648], [0.425, 7.516, 23.054], [5.552, 9.858, 23.74], [3.077, 1.248, 19.074], [6.507, 8.337, 21.025], [7.466, 2.682, 22.84], [6.264, 6.077, 22.054], [3.994, 5.22, 19.979], [3.581, 7.557, 21.354], [2.044, 2.478, 22.675], [4.621, 9.556, 14.786], [2.797, 0.55, 22.503], [6.118, 7.886, 23.91], [3.921, 7.302, 13.738], [9.214, 8.379, 19.247], [5.394, 5.034, 16.975], [6.438, 0.271, 22.123], [4.678, 4.102, 22.777], [1.466, 5.98, 18.347], [3.566, 6.547, 24.302], [3.006, 4.11, 21.634], [3.731, 4.883, 14.709], [10.498, 0.733, 18.829], [8.601, 9.272, 23.201], [9.945, 0.807, 22.645], [6.678, 0.053, 16.176], [8.957, 2.402, 24.88], [1.922, 10.171, 18.374], [1.893, 5.641, 22.268], [4.513, 1.293, 23.326], [0.542, 4.253, 18.627], [1.399, 3.754, 20.398], [8.235, 0.931, 23.761], [3.862, 10.489, 20.806], [10.252, 9.284, 21.982], [8.359, 4.058, 23.975], [9.454, 10.166, 20.236], [0.616, 8.209, 20.214], [6.39, 3.741, 20.552], [2.516, 7.674, 23.058], [1.511, 9.605, 22.806], [5.709, 4.361, 15.004], [5.11, 3.964, 18.778], [8.427, 8.978, 16.205], [3.273, 5.32, 12.199], [7.64, 4.816, 15.519], [10.167, 9.509, 17.665], [10.442, 8.058, 15.404], [2.721, 2.686, 15.667], [5.876, 0.882, 13.949], [10.078, 0.049, 12.359], [0.751, 4.176, 16.315], [6.643, 7.596, 16.339], [1.088, 6.404, 16.204], [4.236, 9.518, 12.315], [8.555, 9.368, 13.992], [6.878, 3.083, 18.057], [10.479, 7.994, 13.029], [1.214, 2.256, 18.143], [2.412, 7.943, 19.134], [1.509, 6.194, 14.003], [9.215, 3.031, 15.816], [4.997, 9.014, 16.869]]}, "structure_after_r2SCAN": {"cell_angstrom": [10.5, 10.5, 30.0], "elements": "Si O O Si Si Si Si O O Si Si O Si O O O O O O Si O O Si O O O O Si O Si O Si O O O O O O Si O O O Si O Si O Si Si O Si O Si Si O O Si O O O O O O O Si O Si O O O O O O O O O O Hf O O O O O O Hf Hf O Hf Hf Hf Hf O Hf O O Hf Hf Hf O O O O O O Hf Hf O O O O O O O Hf O O Hf O O O O O Hf O Hf O O O O O O O Hf O Hf O Hf Hf O O O Hf O Hf Hf Dy O O O O La La O O O Dy O O O La O Dy O La Dy", "tags": "11100111110010101000110110011010100010101011100001110010100110110111010111121121121111111211121121112122112111212211122121112212122112112111221111111111111111111111", "positions_angstrom": [[9.245, 0.276, 13.738], [4.722, 4.902, 10.134], [4.23, 7.364, 10.738], [3.596, 3.694, 6.46], [5.059, 10.08, 8.28], [7.644, 4.395, 12.128], [2.946, 5.878, 13.628], [10.34, 0.456, 14.943], [1.331, 2.918, 12.736], [3.51, 8.86, 13.646], [6.963, 6.134, 8.047], [6.933, 4.547, 8.338], [0.127, 0.8, 10.964], [4.485, 0.013, 5.07], [6.433, 3.846, 13.026], [4.47, 0.942, 7.584], [3.693, 2.687, 17.711], [0.477, 1.61, 7.727], [4.698, 9.013, 7.132], [1.615, 8.083, 6.919], [3.287, 2.776, 10.599], [10.269, 5.907, 9.149], [4.222, 6.594, 6.413], [0.475, 4.846, 11.284], [7.802, 3.692, 10.662], [10.227, 4.294, 7.069], [6.672, 10.283, 8.446], [4.899, 8.771, 11.012], [10.064, 2.327, 10.972], [5.058, 1.201, 6.067], [9.151, 4.025, 12.844], [3.952, 9.093, 5.668], [10.17, 0.056, 9.608], [4.401, 7.62, 5.132], [2.312, 8.982, 5.71], [0.42, 6.954, 6.846], [2.384, 7.934, 16.602], [8.428, 6.353, 7.345], [4.364, 3.421, 9.566], [5.656, 6.439, 7.155], [1.948, 9.137, 13.881], [4.059, 3.789, 8.008], [2.587, 2.053, 11.915], [1.736, 0.843, 11.187], [7.162, 3.241, 9.252], [4.502, 2.638, 5.616], [7.608, 0.792, 7.548], [0.862, 3.185, 7.544], [8.03, 2.126, 8.419], [7.548, 7.339, 10.936], [8.211, 1.504, 13.793], [0.999, 5.118, 9.801], [9.959, 5.845, 7.586], [2.048, 3.235, 6.444], [9.034, 7.842, 11.14], [10.395, 0.1, 7.981], [7.009, 6.975, 9.428], [1.39, 3.783, 8.971], [3.802, 5.15, 5.812], [4.546, 9.721, 9.744], [3.602, 1.737, 13.089], [8.996, 0.065, 7.118], [5.259, 2.47, 15.278], [3.632, 5.909, 10.726], [0.916, 9.347, 7.72], [-0.03, 3.507, 12.01], [5.727, 2.546, 9.599], [6.456, 8.524, 11.374], [6.688, 1.162, 6.232], [2.289, 6.056, 9.839], [2.917, 7.122, 7.328], [7.414, 5.994, 11.902], [3.963, 2.423, 20.312], [1.356, 0.842, 20.371], [8.956, 7.371, 20.93], [6.722, 0.078, 24.742], [7.326, 5.834, 17.046], [8.849, 1.168, 17.367], [8.652, 5.854, 23.102], [9.612, 5.044, 19.936], [4.668, 8.033, 18.822], [9.916, 3.814, 22.36], [6.699, 5.637, 18.979], [8.072, 3.782, 19.46], [1.287, 9.571, 16.056], [7.325, 9.359, 18.405], [6.893, 0.917, 17.784], [5.217, 6.611, 20.23], [0.208, 2.214, 21.458], [5.25, 5.654, 23.611], [9.487, 2.33, 19.744], [5.631, 2.098, 21.638], [2.638, 0.465, 15.962], [3.563, 9.246, 23.57], [5.661, 9.786, 19.966], [10.293, 5.742, 21.765], [7.589, 7.432, 22.395], [4.79, 0.14, 18.136], [8.99, 4.286, 17.664], [6.467, 1.128, 19.777], [6.634, 4.656, 24.585], [8.966, 7.027, 17.424], [0.354, 7.355, 22.866], [5.482, 9.697, 23.551], [3.01, 1.101, 18.866], [6.444, 8.188, 20.84], [7.396, 2.521, 22.652], [6.176, 5.929, 21.861], [3.934, 5.073, 19.804], [3.507, 7.406, 21.159], [1.974, 2.317, 22.486], [4.526, 9.499, 14.693], [2.726, 0.389, 22.314], [6.048, 7.725, 23.722], [3.806, 7.256, 13.669], [9.151, 8.222, 19.074], [5.346, 4.948, 16.85], [6.368, 0.11, 21.934], [4.608, 3.941, 22.588], [1.385, 5.838, 18.214], [3.496, 6.386, 24.113], [2.941, 3.954, 21.446], [3.641, 4.807, 14.62], [10.426, 0.593, 18.675], [8.531, 9.112, 23.013], [9.875, 0.646, 22.457], [6.597, -0.055, 16.008], [8.887, 2.241, 24.691], [1.846, 9.997, 18.235], [1.823, 5.48, 22.079], [4.443, 1.132, 23.138], [0.475, 4.1, 18.467], [1.344, 3.587, 20.209], [8.164, 0.77, 23.572], [3.792, 10.331, 20.617], [10.184, 9.128, 21.81], [8.289, 3.897, 23.786], [9.384, 10.001, 20.056], [0.546, 8.056, 20.039], [6.309, 3.599, 20.364], [2.446, 7.513, 22.869], [1.441, 9.444, 22.618], [5.62, 4.285, 14.897], [5.042, 3.824, 18.607], [8.351, 8.912, 16.078], [3.17, 5.311, 12.135], [7.57, 4.716, 15.375], [10.103, 9.381, 17.507], [10.328, 8.046, 15.236], [2.606, 2.571, 15.527], [5.819, 0.788, 13.846], [10.019, 0.045, 12.276], [0.659, 4.06, 16.167], [6.621, 7.493, 16.198], [0.827, 6.324, 16.133], [4.135, 9.482, 12.243], [8.463, 9.364, 13.875], [6.822, 2.949, 17.881], [10.431, 7.981, 12.938], [1.137, 2.098, 17.941], [2.356, 7.782, 18.972], [1.397, 6.131, 13.954], [9.129, 2.901, 15.694], [4.969, 8.884, 16.728]]}, "notes_on_the_results": {"known_limit": "Where our DFT code holds a lanthanide's 4f shell in the core, it uses pslibrary's PAW files with an added f projector. That projector was set by agreement with VASP, so a repeat in VASP isn't wholly independent. "}, "run_times": ["melt and quench of 2 cells with the learned potential PET-MAD, 64 runs (164 atoms): 2,774 to 5,912 s each on 4 vCPUs (AMD EPYC, Intel Xeon).", "r²SCAN relaxation in our DFT code, 128 runs (164 atoms): 111 to 2,070 s each on 16 vCPUs (AMD EPYC, Intel Xeon).", "HSE06 single point in our DFT code, 4 runs (164 atoms): 469 to 1,177 s each on 16 vCPUs (AMD EPYC, Intel Xeon)."]}